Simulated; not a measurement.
{"formula": "Rb2KNaI4", "space_group": "P2/m", "property": "spin–orbit splittings at the band edges", "method": {"name": "r²SCAN with spin–orbit coupling", "program": "dft", "known_error": "In our tests on 11 semiconductors with no atom heavier than tellurium, r²SCAN's split-off energies were typically 5% under the measured ones (in Carrier and Wei, arXiv:cond-mat/0403409), while its gaps are usually too narrow, and its spin splittings have had only one test against measurement (Sakano et al., arXiv:1205.3005)."}, "notes": ["The bands, and so the gap, were made self-consistent with spin–orbit coupling, with no atom moved.", "The crystal has an inversion, which with time reversal keeps every level twofold, so no band's spins are split.", "The remaining notes are on the crystal's structure and ground state.", "The gap of a halide in r²SCAN+rVV10 is typically 25 to 35% too narrow, by our tests.", "With spin–orbit coupling a gap in r²SCAN+rVV10 is usually too narrow, so it needn't be nearer the real one than the gap without."], "values": {"r²SCAN_gap_without_the_coupling_eV": 4.42, "r²SCAN_gap_with_the_coupling_eV": 4.1, "valence_top_at": "Γ", "conduction_bottom_at": "Γ", "valence_spin_splitting_meV": 0, "valence_spin_splitting_coefficient_α_eV_Å": 0, "conduction_spin_splitting_meV": 0, "conduction_spin_splitting_coefficient_α_eV_Å": 0}, "structure": {"cell": {"a": 8.557, "b": 4.93, "c": 8.643, "beta": 109.13}, "sites": [["Rb", "1a", 0, 0, 0], ["Rb", "1e", 0.5, 0.5, 0], ["K", "1f", 0, 0.5, 0.5], ["Na", "1g", 0.5, 0, 0.5], ["I", "2m", 0.2551, 0, 0.729], ["I", "2n", 0.2697, 0.5, 0.2772]], "relaxed_in": "r²SCAN+rVV10", "starting_structure": "a calculated one from the Alexandria database"}, "ground_state": {"method": "r²SCAN+rVV10", "program": "dft", "energy_above_hull_meV_per_atom": 17, "magnetic_order": "none"}, "notes_on_the_results": {"notes": ["Without the coupling, the valence edge at Γ has three levels within 6.4 meV. With it, the second pair of levels there lies 3.1 meV lower than the first, and the third 362 meV lower. The closest fit to one threefold level has a split-off energy of 360 meV. That doesn't count as a value, since without the coupling another level lies 307 meV lower, and the coupling here may be strong enough to mingle the two.", "Without the coupling, the conduction edge isn't a threefold level that lies clear of the other bands, so it gets no split-off energy."]}, "run_times": {"this_property": ["r²SCAN single point, 2 runs (8 atoms): 12 s (32 k-points) and 22 s (120 k-points) on 4 vCPUs (Intel Xeon).", "r²SCAN single point with band energies, 2 runs (8 atoms, 32 k-points): 9 s (bands at 5 k-points) and 19 s (bands at 68 k-points) on 4 vCPUs (Intel Xeon).", "r²SCAN+SOC single point with band energies (8 atoms, 32 k-points, with a search for the band edges over many further k-points): 6 s on 16 vCPUs (AMD EPYC).", "Together these used 5.7 vCPU-minutes."]}}